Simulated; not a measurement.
{"formula": "Tl3Sc2PuSe6", "space_group": "C2/m", "property": "relaxed structure and formation energy", "method": {"name": "r²SCAN+rVV10", "program": "dft", "known_error": "On compounds of Pa to Cm in our tests, with or without rVV10, it missed over 50 measured formation enthalpies by 0.07 to 0.08 eV per atom and 147 volumes by 2.2% on average."}, "notes": ["A learned potential took the relaxation's first steps, and DFT finished it. No distortion of lower symmetry was looked for, except any that an order of spins or orbitals brings, so the crystal may be unstable against one.", "The values with spin–orbit coupling rest on a further run, with no atom moved and the spins started along c. All the others leave it out. With Pa to Cm we haven't tested the coupling's effect on the formation energy against measurement, and it can differ much between functionals and between programs.", "The hull is built from a list of measured and predicted phases of these elements, in the same method. Most of those were relaxed by a learned potential and then loosely by DFT, which in a few left the potential's cell as it was.", "In our tests the cohesive energies of 22 transition metals missed by 0.4 eV per atom on average, and a compound carries its elements' errors in proportion.", "In our tests the cohesive energies of Th to Cm missed by up to 1 eV per atom.", "Without spin–orbit coupling, which lowers free atoms of Tl, Pb, Bi and Po, the cohesive energy is too high.", "The density takes Pu's mass number as 244.", "A label such as Tl1 counts that element's sites, in the structure's order.", "Our list of phases has no other structure of this formula, so none was compared.", "A partly filled 5f shell has several states in r²SCAN, and a calculation can end in one that is up to 0.1 eV per atom above the lowest, with another gap and another ranking of the magnetic orders.", "The moments on plutonium are the spins alone, without the orbital moment, which opposes the spin and is usually as large or larger. The real moments on plutonium, and their order, may be quite different, or they may vanish. With five 5f electrons plutonium's real moment is about 1 μB at most, and with six it is zero, so a larger spin here doesn't mean a larger real moment.", "Plutonium has no stable isotope, so this crystal is radioactive.", "r²SCAN+rVV10 can choose the wrong magnetic order, or give one to a crystal that really has none."], "caution": "Some of these results are doubtful; see the notes after them.", "structure": {"cell": {"a": 7.006, "b": 12.123, "c": 7.985, "beta": 106.98}, "sites": [["Tl", "2a", 0, 0, 0], ["Tl", "4g", 0, 0.3386, 0], ["Sc", "4h", 0, 0.167, 0.5], ["Pu", "2d", 0, 0.5, 0.5], ["Se", "4i", 0.2143, 0, 0.6966], ["Se", "8j", 0.2429, 0.3243, 0.7014]], "relaxed_in": "r²SCAN+rVV10", "before_relaxation": {"source": "a calculated one from the Alexandria database", "space_group": "C2/m", "cell": {"a": 7.062, "b": 12.214, "c": 8.057, "beta": 106.96}, "sites": [["Tl", "2a", 0, 0, 0], ["Tl", "4g", 0, 0.3371, 0], ["Sc", "4h", 0, 0.167, 0.5], ["Pu", "2d", 0, 0.5, 0.5], ["Se", "4i", 0.2165, 0, 0.6956], ["Se", "8j", 0.2406, 0.3256, 0.6988]]}}, "values": {"formation_energy_eV_per_atom": -1.428, "energy_above_hull_meV_per_atom": 8, "cohesive_energy_eV_per_atom": 4.38, "band_gap_eV": 0.85, "gap_is_direct": false, "least_direct_gap_eV": 0.91, "density_g_per_cm3": 7.28, "volume_Å3_per_atom": 27.03, "magnetic_order": "antiferromagnetic", "kind_of_order_is_decided_in_this_method": true, "net_moment_μB_per_formula_unit": 0.0, "formation_energy_with_spin_orbit_eV_per_atom": -1.386, "band_gap_with_spin_orbit_eV": 0.76, "dimensions_of_bonding": 3, "is_polar": false, "nearest_neighbours_Å": {"Sc–Se": 2.73, "Pu–Se": 2.88, "Tl–Se": 3.2}, "neighbours": {"Tl1": "6 Se (2 at 3.20 and 4 at 3.31 Å) [TlSe₆ octahedron, angles 74 to 106°]", "Tl2": "6 Se (2 at 3.21, 2 at 3.30 and 2 at 3.31 Å) [TlSe₆ octahedron, angles 74 to 107°]", "Sc": "6 Se (2 at 2.73, 2 at 2.74 and 2 at 2.75 Å) [ScSe₆ octahedron, angles 84 to 92°]", "Pu": "6 Se (2 at 2.88 and 4 at 2.90 Å) [PuSe₆ octahedron, angles 85 to 95°]", "Se1": "2 Sc at 2.73 Å, 1 Pu at 2.88 Å and 3 Tl (1 at 3.20 and 2 at 3.30 Å)", "Se2": "2 Sc at 2.74 and 2.75 Å, 1 Pu at 2.90 Å and 3 Tl (1 at 3.21 and 2 at 3.31 Å)"}, "shortest_distances_of_other_pairs_Å": {"Tl–Tl": 3.91}, "lowest_mixture_of_other_formulas": [{"formula": "TlScSe2", "space_group": "R-3m", "share_of_atoms": 0.667, "formation_energy_eV_per_atom": -1.457, "structure_is_from": "the Materials Project"}, {"formula": "TlPuSe2", "space_group": "R-3m", "share_of_atoms": 0.333, "formation_energy_eV_per_atom": -1.394, "structure_is_from": "Alexandria"}], "energy_above_that_mixture_meV_per_atom": 8}, "notes_on_the_results": {"notes": ["Through its 6 Se, each Tl shares edges with 6 Tl, 4 Sc and 2 Pu, and corners with 4 Sc and 2 Pu. Through its 6 Se, Sc shares edges with 6 Tl, 3 Sc and 3 Pu, and corners with 6 Tl. Through its 6 Se, Pu shares edges with 6 Tl and 6 Sc, and corners with 6 Tl.", "The formation energy is relative to hcp Tl, hcp Sc (ferromagnetic in r²SCAN+rVV10, unlike the real metal; the moments lower that metal by about 40 meV per Sc atom), distorted δ-Pu (not its usual form, antiferromagnetic in r²SCAN+rVV10, unlike the real metal) and trigonal Se.", "In its magnetic order, a distortion strains the crystal by up to 0.3%, which is averaged out in the structure that is given.", "Its gap is called direct or indirect in the zone of the magnetic cell, which is twice as large as the crystal's primitive cell and folds its bands. r²SCAN puts the filled 5f levels of plutonium too high and the empty ones too low, so the real gap may be much wider than r²SCAN's.", "Spin–orbit coupling changes the gap by at most a third, and on average narrows the direct gaps by under a third of the least one, so the bands are taken not to be inverted by it. Its band edges weren't searched for again with spin–orbit coupling, so its gap with that may be too wide."]}, "run_times": {"relaxation_and_ground_state": ["The learned potential PET-OMat, first guess at the structure, which DFT may not use (12 atoms): 12 s on 4 vCPUs (AMD EPYC).", "r²SCAN+rVV10 single point (12 atoms, 30 k-points, spin-polarised): 2.3 min on 4 vCPUs (Intel Xeon).", "r²SCAN+rVV10 single point, 10 runs (spin-polarised): from 13 s (12 atoms, 80 k-points, light settings) to 2.6 min (12 atoms, 192 k-points) on 16 vCPUs, summing to 12 min.", "r²SCAN+rVV10 relaxation, 4 runs (spin-polarised): from 61 s (12 atoms, 180 k-points, 2 steps) to 37 min (24 atoms, 90 k-points, 5 steps) on 16 vCPUs, summing to 45 min.", "r²SCAN+rVV10 single point with band energies, 3 runs (24 atoms, spin-polarised): from 2.8 min (24 k-points, bands at 13 k-points) to 12 min (90 k-points, bands at 144 k-points) on 16 vCPUs, summing to 18 min.", "r²SCAN+rVV10+SOC single point with band energies (24 atoms, 24 k-points, bands at 13 k-points): 33 min on 32 vCPUs (Intel Xeon).", "Together these used 38 vCPU-hours."]}}